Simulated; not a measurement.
{"series": "A molecule breaks one of a surface atom's bonds (the etchant: Cl₂; the proton's relay: none; the surface: Si(110), with one H on each top Si atom; the site: 1; the atom's end groups: H; the atom's bonds to the solid: 3; the kind of bond: one to the solid)", "what_changes": "the bond", "about": "These values are gathered from the members' own records, and the series may have further members that aren't given here. A pair of members is compared in the methods that have both. The methods disagree on it if two put it in opposite orders, each by more than any stated margin, and it's otherwise too close to tell if one is within that margin. Signs are counted likewise. A percentage is null where the mean size is within the margin. Agreement between methods doesn't show that they're right.", "quantities": [{"quantity": "the reaction energy, in eV", "methods_and_checks": ["Plane-wave PAW DFT on slabs in VASP 6.6.1, with no zero-point terms. A learned potential proposed the structures, r²SCAN+rVV10 converged them, and any other method is a single point on those. Where 17 saddles from the same search were set against experiments, mostly for small molecules on silicon and metals, r²SCAN+rVV10's energy from the gas was off by 0.38 eV on average (70% of their mean size), and too low in 16. Against seven measured activation energies of eliminations from silanes, halodisilanes and germanes in the gas, r²SCAN+rVV10 with zero-point terms was off by 0.18 eV on average (8%), and missed our mark on the changes between like reactions (0.28 eV off, or about 100% of their mean size). On those molecules ωB97M-V (7%) and CCSD(T) (5%) met our marks. The highest step of one atom's removal didn't predict the measured activation energies of eight whole etches of Si and SiO₂, and missed our mark. Three of those, all by halogens or their atoms, had a stage for which no path to a stable product was found, and the other five were off by 0.8 eV on average (about 80%). These checks, and any counts of repeated searches, are from calculations in our DFT code, another code. The quickest 26 of 28 steps that were searched afresh in both codes had the same sort of outcome, though in one a search found only a part of the path. Their r²SCAN+rVV10 barriers and other energies differed by a mean 0.018 eV (under 2%), and by at most 0.05 eV but for two reaction energies (0.13 and 0.28 eV), whose searches probably found different products. The other 2 weren't compared. RPBE has no dispersion term, so can put a state that dispersion binds, as it does a large adsorbed molecule, far too high. The methods' agreement is therefore also counted without it."], "members": [{"member": "to *Si (a back bond)", "note": "Its own record lists a doubt. A search for the etchant's first reaction there has a record of its own.", "r²SCAN+rVV10": -2.51, "HSE06-D3(BJ)": -2.43, "rev-vdW-DF2": -2.36, "RPBE": -1.63}, {"member": "to *SiH (a chain bond)", "note": "Its own record lists a doubt. A search for the etchant's first reaction there has a record of its own. It's to the lowest product found. The first search's product gives -2.14 eV in r²SCAN+rVV10.", "r²SCAN+rVV10": -2.59, "HSE06-D3(BJ)": -2.62, "rev-vdW-DF2": -2.37, "RPBE": -1.55}], "agreement": {"margin": 0.03, "all methods but RPBE": {"on_each_member's_sign": {"agree": 2, "disagree": 0}, "on_each_pair's_order": {"agree": 0, "disagree": 0, "too_close_to_tell": 1}}, "all methods": {"on_each_member's_sign": {"agree": 2, "disagree": 0}, "on_each_pair's_order": {"agree": 0, "disagree": 1}}, "HSE06-D3(BJ) against r²SCAN+rVV10": {"on_each_member's_sign": {"agree": 2, "disagree": 0}, "on_each_pair's_order": {"agree": 1, "disagree": 0}, "mean_difference": 0.025, "mean_absolute_difference_as_percent_of_the_mean_size": 2.2, "mean_absolute_difference_in_changes_between_members_as_percent_of_their_mean_size": 137.5}, "rev-vdW-DF2 against r²SCAN+rVV10": {"on_each_member's_sign": {"agree": 2, "disagree": 0}, "on_each_pair's_order": {"agree": 0, "disagree": 0, "too_close_to_tell": 1}, "mean_difference": 0.185, "mean_absolute_difference_as_percent_of_the_mean_size": 7.3, "mean_absolute_difference_in_changes_between_members_as_percent_of_their_mean_size": 87.5}, "RPBE against r²SCAN+rVV10": {"on_each_member's_sign": {"agree": 2, "disagree": 0}, "on_each_pair's_order": {"agree": 0, "disagree": 1}, "mean_difference": 0.96, "mean_absolute_difference_as_percent_of_the_mean_size": 37.6, "mean_absolute_difference_in_changes_between_members_as_percent_of_their_mean_size": 200.0}}}]}